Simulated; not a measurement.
{"formula": "AlSnSbO6", "space_group": "P-31c", "property": "point defect", "of": {"defect": "Sb on Sn's site"}, "method": {"name": "r²SCAN supercell at one k-point, searched from several starting structures in PBEsol, relaxed in VASP, given its energies by single points in our DFT code, corrected for its size, and set against HSE06's band edges", "program": "VASP 6.6.1 for the supercells' structures, with our DFT code for their energies, our DFT code for the band edges and the permittivity, and pydefect 0.10.1 for the correction", "known_error": "This sort of defect wasn't checked systematically, but donors' levels deeper than 0.1 eV were 0.4 eV from measured ones on average, and anion vacancies' 0.6 eV; formation energies were 0.5 eV off for Schottky and Frenkel pairs, nearly all in halides, and a like calculation of neutral oxygen vacancies was 0.8 eV off. All those tests but the oxygen vacancies' had VASP's energies for the supercells, and not our DFT code's. The cells weren't relaxed again in our DFT code, which would usually change the energies only slightly."}, "notes": ["Charges from +1 to −1 were calculated, in a supercell of 72 atoms whose images lie 10.0 Å apart. There, at one mean-value k-point, away from Γ, VASP relaxed nine defect structures with PBEsol, and then, with r²SCAN, the best at each charge that the defect held. A relaxation stops, often at its first step in the second functional, once it is predicted to gain under 4 meV more in the first or 8 meV in the second, and that gain is counted. One that runs out of steps may have up to 50 meV left. The size correction (after Kumagai and Oba) uses a static permittivity of 10.7 to 12.3 by axis.", "The remaining notes are on the crystal's structure and ground state.", "The gap in r²SCAN is typically 20 to 30% too narrow, by our tests."], "caution": "Some of these results are doubtful; see the notes after them.", "values": {"host_band_gap_eV": 3.56, "stable_charges": [1, 0], "further_charges_may_be_stable": true, "transition_levels": [{"charges": "+1/0", "above_valence_band_eV": null, "below_conduction_band_eV": null}], "formation_energy_with_fermi_level_at_valence_band_top_eV": {"+1": -2.5, "0": null, "-1": 4.68}, "formation_energy_with_fermi_level_in_mid_gap_eV": -0.72, "growth_for_these_energies": {"favours_the_defect": "most", "chemical_potentials_from_elements_at_0_K_eV": {"Sb": -2.3, "Sn": -3.41}, "in_equilibrium_with": ["the phases into which the crystal would decompose, in its place", "solid SnO₂ from the Materials Project", "solid SbO₂ from the Materials Project"]}, "opposite_growth": {"chemical_potentials_from_elements_at_0_K_eV": {"Sb": -2.86, "Sn": -3.41}, "in_equilibrium_with": ["the phases into which the crystal would decompose, in its place", "O₂ gas at 1000 K and 1 bar", "solid SnO₂ from the Materials Project", "solid AlSbO₄ from OQMD", "solid Al₂O₃ from the Materials Project"], "adds_to_formation_energy_eV": 0.57}, "unpaired_electrons": {"+1": 0, "0": 1}}, "structure": {"cell": {"a": 4.997, "c": 8.867}, "sites": [["Al", "2c", "1/3", "2/3", 0.25], ["Sn", "2b", 0, 0, 0], ["Sb", "2d", "2/3", "1/3", 0.25], ["O", "12i", 0.0113, 0.3521, 0.1323]], "relaxed_in": "r²SCAN", "starting_structure": "a calculated one from the Alexandria database"}, "ground_state": {"method": "r²SCAN", "program": "our DFT code", "energy_above_hull_meV_per_atom": 42, "magnetic_order": "none"}, "notes_on_the_results": {"notes": ["Aligned by the mean electrostatic potential, HSE06's valence-band top lies 0.89 eV below r²SCAN's, and its conduction-band bottom 0.17 eV above r²SCAN's, whose gap is 2.49 eV with the supercell's settings. These values leave out spin–orbit coupling, which hardly changes the ground state's gap. Unless it is said below, a deep level stays put while those edges move, so its depth changes by that edge's shift.", "The formation energies and levels are from single points in our DFT code with r²SCAN, at the same k-point, on the structures that VASP relaxed: the perfect cell's and the defect's at charges of +1, 0 and −1, and also as the trapped electron distorts it. The elements' energies are our DFT code's too, as the chemical potentials are. The structures, the spins, the orbitals that decide which states count and the relaxation that follows a capture are VASP's. So are r²SCAN's own gap and band edges above.", "It isn't known whether the defect can turn negative.", "At a charge of +1, it has 6 O at 2.03 Å, where Sn had 6 O at 2.09 Å. At a charge of 0 the defect has the localised electron. 31% of its orbital is on one Sb, with 48% in all on six O nearby. The Sb's 6 bonds to O, of 2.03 Å, lengthen by 0.09 Å.", "These energies put the crystal 42 meV per atom above its competing phases of other formulas, so it is taken as level with them, which narrows the chemical potentials' range or fixes them.", "The following capture's numbers are only for information, and aren't settled, since the energy of one of its two charges isn't. At a charge of 0 the defect can capture a hole from the valence-band top, which frees 3.07 eV. The atoms then move, by 1.1 amu^½ Å in mass-weighted distance, and give 1.08 eV to phonons, so the emission peaks at 1.99 eV. Of that relaxation, 0.34 eV is the correction for the cell's size, mostly for the ions' polarisation beyond it. The motion and its forces are only those within the cell. By the forces that set off that motion, the phonons' mean energy is 78 meV, and so the Huang–Rhys factor is 14. That makes the band 0.69 eV wide at half its height in the cold, and 0.72 eV at 300 K. The two states' parabolas cross 0.92 eV up, which is the classical barrier to capture without light. Any error in HSE06's gap passes into these energies.", "At a charge of 0 the electron is loosely trapped. In our tests such ones came out up to 1.1 eV deeper than in HSE06, so that charge's energy and levels aren't settled.", "These numbers aren't settled, and are only for information. With the Fermi level at the valence-band top, the formation energy came out at 0.57 eV at a charge of 0. A localised carrier's energy is from an orbital of the distorted cell without it, and moves with its band edge from r²SCAN to HSE06. Counted from the valence-band top, the runs put the level (+1/0) at 3.07 eV.", "O₂ is taken as no richer than at 1000 K and 1 bar, and all else is at 0 K. With the Fermi level less than 2.50 eV above the valence-band top its energy is below zero, so it would form until it had pushed the Fermi level back.", "Only the nearest neighbours are listed, so longer bonds may be left out. HSE06 often makes so wide a gap too narrow, by a few tenths of an eV or, in the widest, by over 2 eV, so levels may lie further from one edge or both than is given, and one just inside the true gap may be missed. The edges' error also passes into the formation energies of charged states, and of those with a shallow or localised carrier."]}, "run_times": {"this_property": ["Our DFT code, r²SCAN single point (18 atoms, 75 k-points): 11 s on 4 vCPUs (Intel Xeon).", "Our DFT code, HSE06 single point with band energies (18 atoms, 75 k-points, bands at 1 k-point): 76 s on 16 vCPUs (Intel Xeon).", "Our DFT code, r²SCAN single point with band energies (18 atoms, 144 k-points, bands at 4 k-points): 13 s on 4 vCPUs (Intel Xeon).", "Our DFT code, r²SCAN DFPT Γ-point phonons, permittivity and Born charges with their ground state (18 atoms, 75 k-points, further k-points of its own for the field's response): 55 s on 16 vCPUs (Intel Xeon).", "pydefect, finite-size charge corrections, 16 runs: 2 to 3 s each on 4 vCPUs, summing to 34 s.", "Our DFT code, r²SCAN single point, 5 runs (72 atoms, 1 k-point): from 11 s to 26 s (spin-polarised) on 4 vCPUs (Intel Xeon), summing to 84 s.", "Our DFT code, r²SCAN single point with band energies (18 atoms, 144 k-points, bands at 14 k-points): 26 s on 4 vCPUs (Intel Xeon).", "Its runs, timed or not, include those on the perfect crystal, and any on an element, but not those behind its hull of competing phases."]}}